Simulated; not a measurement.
{"formula": "CaMg2Bi2", "space_group": "P-3m1", "property": "point defect", "of": {"defect": "Mg vacancy"}, "method": {"name": "HSE06 supercell at one k-point, with the atoms held where r²SCAN+rVV10 left them after a search in PBEsol, and corrected for its size", "program": "VASP 6.6.1, with our DFT code for the band gap and the permittivities, and pydefect 0.10.1 for the correction", "known_error": "This sort of defect wasn't checked systematically, but donors' levels deeper than 0.1 eV were 0.3 eV from measured ones on average, and anion vacancies' 0.5 eV."}, "notes": ["Charges from +2 to −2 were calculated, in a supercell of 50 atoms whose images lie 11.2 Å apart. There, at one mean-value k-point, away from Γ, VASP relaxed 15 defect structures with PBEsol, and then, with r²SCAN+rVV10, the best at each charge that the defect held. A relaxation stops, often at its first step in the second functional, once it is predicted to gain under 4 meV more in the first or 8 meV in the second, and that gain is counted. One that runs out of steps may have up to 50 meV left. The size correction (after Kumagai and Oba) uses a static permittivity of 16.1 to 18.0 by axis.", "At a charge of 0 or above, the vacancy's holes can bond the anions around it in many ways. So further starting structures brought those anions together, or moved one towards the empty site. The most promising new structures, if any, were also relaxed in r²SCAN+rVV10, and count where it finds them clearly lower. A still lower one isn't ruled out.", "A shallow level's depth isn't the hybrid's own, since the model takes its mass and permittivity from the study in r²SCAN.", "The remaining notes are on the crystal's structure and ground state.", "The ground state's two gaps alone don't show whether spin–orbit coupling has inverted the bands.", "Without spin–orbit coupling, the gap in r²SCAN+rVV10 of a compound of Pb, Bi or Po can be far wider than the real one, as it is in PbTe and Bi₂Te₃.", "With spin–orbit coupling a gap in r²SCAN+rVV10 is usually too narrow, unless the bands are inverted, so it needn't be nearer the real one than the gap without."], "caution": "Some of these results are doubtful; see the notes after them.", "values": {"host_band_gap_eV": 1.12, "stable_charges": [0, -1, -2], "transition_levels": [{"charges": "0/-1", "above_valence_band_eV": 0.01, "below_conduction_band_eV": 1.1, "kind": "shallow acceptor"}, {"charges": "-1/-2", "above_valence_band_eV": 0.06, "below_conduction_band_eV": 1.06, "kind": "shallow acceptor"}]}, "structure": {"cell": {"a": 4.735, "c": 7.652}, "sites": [["Ca", "1a", 0, 0, 0], ["Mg", "2d", "1/3", "2/3", 0.3715], ["Bi", "2d", "1/3", "2/3", 0.7591]], "relaxed_in": "r²SCAN+rVV10", "starting_structure": "a measured one from the Crystallography Open Database"}, "ground_state": {"method": "r²SCAN+rVV10", "program": "our DFT code", "energy_above_hull_meV_per_atom": 0, "magnetic_order": "none"}, "notes_on_the_results": {"notes": ["VASP then ran HSE06 on two of the defect's structures and on the perfect cell, with the atoms held. Those are the states that were stable in r²SCAN or might become so, and the hybrid hasn't tested any other charge. The valence-band top is the perfect cell's highest level, moved by r²SCAN's step from its k-point to the true top, and the gap of 1.1 eV is HSE06's by our DFT code. These values leave out spin–orbit coupling, which narrows the ground state's gap by 0.58 eV.", "As the Fermi level rises through the gap, the defect's charge goes from 0 to −1, then −2. (0/−1) is shallow: no deeper state of its hole was found, and a hydrogen-like model with a calculated band mass of 0.29 free-electron masses binds it by roughly 0.014 eV. (−1/−2) is shallow: no deeper state of its hole was found, and a hydrogen-like model with a calculated band mass of 0.29 free-electron masses binds it by roughly 0.058 eV. No positive state was found to be stable in the gap.", "Counting from the valence-band top, the study from r²SCAN+rVV10's energies, in the same gap, has (0/−1) shallow, about 0.014 eV from the valence-band top by a hydrogen-like model; (−1/−2) shallow, about 0.058 eV from the valence-band top by a hydrogen-like model.", "At a charge of −2, its 4 nearest Bi (at first 2.91 to 2.97 Å away) move by up to 0.2 Å outwards and 0.1 Å inwards, and its 3 nearest Mg (at first 3.37 Å away) move about 0.2 Å inwards.", "In HSE06 some of the charge is in a band at a charge of −1, so that state is left out.", "These further numbers aren't settled. A state at a charge of −1 isn't counted, since some of the charge is in a band. If it is counted, then by HSE06's own states, at −1 and −2, (−1/−2) lies 0.18 eV above the valence-band top. The energy of so spread a hole depends on the cell. At its one k-point, the perfect crystal's highest filled level lies 0.26 eV below the valence-band top, and the hole gains up to 0.09 eV by exchange with itself."]}, "run_times": {"this_property": ["Our DFT code, r²SCAN single point, 2 runs (5 atoms): 6 s (75 k-points) and 9 s (288 k-points) on 4 vCPUs (Intel Xeon).", "Our DFT code, r²SCAN single point with band energies, 3 runs (5 atoms): from 6 s (75 k-points, bands at 25 k-points) to 10 s (75 k-points, bands at 68 k-points) on 4 vCPUs, summing to 22 s.", "Our DFT code, HSE06 single point (5 atoms, 144 k-points): 21 s on 16 vCPUs (AMD EPYC).", "Our DFT code, r²SCAN DFPT Γ-point phonons, permittivity and Born charges with their ground state (5 atoms, 196 k-points, further k-points of its own for the field's response): 39 s on 16 vCPUs (AMD EPYC).", "pydefect, finite-size charge corrections, 12 runs: 2 to 4 s each on 4 vCPUs, summing to 32 s.", "Its runs, timed or not, include those on the perfect crystal, and the semilocal search for the defect's structures."]}}